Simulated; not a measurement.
{"formula": "Ba2RhZn3Sn4", "space_group": "P-4m2", "property": "optical response and colour of a metal", "method": {"name": "r²SCAN", "program": "dft", "known_error": "In our tests on 21 metals, its reflectance near 633 nm missed the measured one by 4 percentage points in the median, but by 19 to 28 in copper, TiN and AuAl₂, and in an earlier test by 38 in VN."}, "notes": ["The spectrum is that of independent particles, without local fields or spin–orbit coupling. The free electrons' damping isn't calculated, but taken as 0.1 eV. The transitions between bands are smeared by 0.1 eV, and their lifetimes, which would smooth peaks and dips, are left out.", "A reflectance is a flat surface's at normal incidence, and the colour is that of its mirror reflection in daylight. They and ε are means over polarisations. The film is free-standing and has that mean ε, and the sunlight is AM1.5G. The sphere is far smaller than the wavelength, and a value for a range is a mean over photon energy. The dip is the lowest clear local minimum from 390 to 750 nm, and its place is only rough.", "The lowest plasmon is taken as the first energy at which ε₁ rises through zero with an ε₂ under 2, or under 5 if that zero is sharp. The strongest peak of energy loss can lie far higher. Over 8 eV ε₁ often grazes zero, so the plasmon can be many eV wide, and another zero could have counted. Its energy hasn't been tested against measurement."], "structure": {"cell": {"a": 4.771, "c": 11.035}, "sites": [["Ba", "2g", 0, 0.5, 0.2397], ["Rh", "1a", 0, 0, 0], ["Zn", "1b", 0.5, 0.5, 0], ["Zn", "2g", 0, 0.5, 0.6376], ["Sn", "1c", 0.5, 0.5, 0.5], ["Sn", "1d", 0, 0, 0.5], ["Sn", "2g", 0, 0.5, 0.8859]], "relaxed_in": "r²SCAN", "starting_structure": "a calculated one from the Alexandria database"}, "values": {"unscreened_plasma_energy_of_free_electrons_eV": 4.35, "least_unscreened_plasma_energy_over_polarisations_eV": 2.41, "polarisation_of_plasmon_and_onset": "across c", "lowest_plasmon_eV": 11.28, "interband_onset_eV": null, "reflectance_percent": {"450 nm": 47, "550 nm": 58, "633 nm": 59, "650 nm": 58}, "permittivity_at_633_nm": {"ε1": -5.7, "ε2": 18}, "dip_in_reflectance": {"wavelength_nm": 720, "reflectance_percent": 54}, "interband_ε2": {"0.5 eV": 48, "0.75 eV": 46, "1 eV": 36, "1.25 eV": 20, "1.5 eV": 18, "2 eV": 17, "3 eV": 11, "5 eV": 6.8}, "plasmonic_quality_−ε1/ε2_at_633_nm": 0.31, "colour_CIELAB": {"L*": 80, "a*": -1, "b*": 9, "C*": 9}, "sunlight_absorbed_by_an_opaque_piece_percent": 40, "daylight_through_a_10_nm_film_percent": 30, "width_of_hyperbolic_range_eV": 0.0, "absorption_of_a_small_sphere_in_water_um2_per_um3": {"400 to 700 nm": 19, "700 to 1350 nm": 6.2}, "mean_interband_ε2_from_800_to_2500_nm": 33}, "ground_state": {"method": "r²SCAN", "program": "dft", "energy_above_hull_meV_per_atom": 109, "magnetic_order": "none"}, "notes_on_the_results": {"notes": ["The free electrons' plasma energy is 4.35 eV (5.0 across c and 2.4 along c). The plasmon is given for light polarised across c, where the crystal conducts best. With the transitions between bands, the lowest plasmon lies at 11.28 eV, where that polarisation's ε₁ rises through zero and ε₂, with the free electrons' part, is 0.63.", "For light polarised across c, the ε₂ of the transitions between bands is already over 1 at 0.3 eV, the lowest energy that is looked at, so no onset is given. A clear window, in which it stays under 1 just above the plasmon, is looked for only where the plasmon lies under 5 eV.", "At 633 nm, by axis, ε is −12 + 20i across c and 5.9 + 15i along c. Depending on the polarisation, it reflects 67% across c and 45% along c, a contrast of 22 points.", "The absorption of a small sphere of it in water has no strong, clear peak between 0.5 and 5 eV, but rises to 79 μm² per μm³ by 5 eV. The sphere's plasmon needs ε₁ near −3.5 and a small ε₂.", "From 1.42 eV to 3.81 eV, ε₁ is negative for one polarisation and positive for another, and that is the widest of several such stretches. But to count as hyperbolic it has to be larger in size than ε₂ in both, and no such range is 0.05 eV wide. Within that stretch it comes nearest at 1.89 eV, where ε is −9.7 + 22i across c and 6.4 + 15i along c."]}, "run_times": {"this_property": ["r²SCAN single point with independent-particle optics (10 atoms, 256 k-points, 128-point k-mesh for the optics, 151 bands, k·p interpolation between the k-points): 2.0 min on 4 vCPUs (Intel Xeon)."]}}